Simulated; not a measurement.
{"formula": "Rb4CdV5O15Cl", "space_group": "P4", "property": "electronic permittivity and Born charges", "method": {"name": "HSE06 perturbation theory, with the ions held, on the structure from r²SCAN", "program": "dft", "known_error": "In our tests of HSE06 on 19 crystals without moments, the electronic permittivity was typically 2% from the measured one, and at worst 35% too low."}, "notes": ["The indices and the reflectance, at normal incidence, hold well below the gap and above the vibrations, and the polarisability is by Clausius and Mossotti's relation. A single permittivity is a mean over directions, and the single index and the reflectance follow from the mean electronic permittivity. The principal indices are listed lowest first, and the birefringence is their spread.", "Tensors have x along a and y in the plane of a and b, and a Born tensor is that of the atom at its site's listed position, with a row for each direction of the field. An element's sites are numbered in the structure's order.", "The structure's stability wasn't tested in HSE06.", "The remaining notes are on the crystal's structure and ground state.", "In our tests on thirteen oxides of pentavalent V, the gap in r²SCAN was from 13% narrower than the measured one to 30% wider, and more often wider."], "values": {"electronic_permittivity": 3.12, "refractive_index": 1.77, "principal_refractive_indices": [1.649, 1.823, 1.823], "birefringence": 0.175, "reflectance_below_the_gap": 0.077, "electronic_polarisability_Å3_per_formula_unit": 46.1, "electronic_permittivity_tensor": [[3.32, 0, 0], [0, 3.32, 0], [0, 0, 2.72]], "born_charges_e": [{"site": "Rb", "mean": 1.28, "tensor": [[1.21, -0.12, -0.06], [-0.08, 1.22, -0.03], [0, 0.08, 1.39]]}, {"site": "Cd", "mean": 2.95, "tensor": [[3.18, 0.24, 0], [-0.24, 3.18, 0], [0, 0, 2.49]]}, {"site": "V1", "mean": 5.73, "tensor": [[7.5, -0.01, 0], [0.01, 7.5, 0], [0, 0, 2.2]]}, {"site": "V2", "mean": 3.93, "tensor": [[5.11, -0.07, 0.16], [0.01, 3.75, 0], [0.02, 0.24, 2.92]]}, {"site": "O1", "mean": -0.91, "tensor": [[-0.59, -0.02, 0], [0.02, -0.59, 0], [0, 0, -1.54]]}, {"site": "O2", "mean": -2.27, "tensor": [[-3.72, -2.35, 0], [-1.89, -2.14, 0], [0, 0, -0.95]]}, {"site": "O3", "mean": -1.86, "tensor": [[-1.22, 0.67, 0.2], [0.56, -3.28, -0.74], [0.05, -0.64, -1.09]]}, {"site": "O4", "mean": -1.27, "tensor": [[-0.83, -0.1, -0.13], [-0.08, -0.68, -0.08], [-0.01, -0.02, -2.3]]}, {"site": "O5", "mean": -2.58, "tensor": [[-5.36, 1.4, -0.18], [1.22, -1.56, 0.13], [-0.13, 0.12, -0.81]]}, {"site": "Cl", "mean": -1.22, "tensor": [[-1.0, -0.03, 0], [0.03, -1.0, 0], [0, 0, -1.66]]}]}, "structure": {"cell": {"a": 9.14, "c": 5.579}, "sites": [["Rb", "4d", 0.164, 0.325, 0], ["Cd", "1a", 0, 0, 0.5659], ["V", "1b", 0.5, 0.5, 0.5464], ["V", "4d", 0.1426, 0.6175, 0.5212], ["O", "1b", 0.5, 0.5, 0.2626], ["O", "2c", 0, 0.5, 0.6338], ["O", "4d", 0.1135, 0.7865, 0.624], ["O", "4d", 0.1415, 0.6155, 0.2285], ["O", "4d", 0.3097, 0.5529, 0.6354], ["Cl", "1a", 0, 0, 0.1016]], "relaxed_in": "r²SCAN", "starting_structure": "a measured one from the Crystallography Open Database"}, "ground_state": {"method": "r²SCAN", "program": "dft", "energy_above_hull_meV_per_atom": 0, "magnetic_order": "none"}, "run_times": {"this_property": ["HSE06 single point (26 atoms, 8 k-points): 44 s on 16 vCPUs (Intel Xeon).", "HSE06 DFPT permittivity and Born charges with their ground state (26 atoms, 8 k-points, further k-points of its own for the field's response): 1.8 min on 16 vCPUs (Intel Xeon).", "Together these used 41 vCPU-minutes."]}}